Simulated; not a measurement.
{"formula": "Sr2CoNpO6", "space_group": "P2_1/c", "property": "orbital make-up of the electronic states", "method": {"name": "r²SCAN+U (U = 2.3 eV on Co and 1 eV on Np), with Löwdin's projections of the states", "program": "dft", "known_error": "We haven't tested it with a U on an f shell, and without a U another choice of orbitals often changes a share by 10 to 60% of itself, and typically moves a centre by 0.1 eV, or by 0.3 for an early metal's d and 0.7 for a metal's p."}, "notes": ["The DFT code projects the states on free atoms' orbitals, made orthogonal by Löwdin's method, and our own script averages over energy, so counts and shares are approximate.", "A shell's centre is the mean energy of the middle 80% of its filled states, over all its element's atoms, and its marks are the means around their 10% and 90% points. Its count includes its share of the bonds, so a formally empty shell has one too.", "What a shell has below the lowest energy that is counted, as in the 2s bands of N, O and F, is left out, so its count can be short.", "Energies are from the valence-band top, and states are counted down to −12 eV. A shell may have gaps between its marks, so its centre is a mean and needn't be a level. Weight in a distant band can pull a mark far out, and the centre too.", "The U lowers the filled states of the shell that it acts on and raises the empty ones, so these figures depend on its size.", "In reality the 5f states of Np are much changed by spin–orbit coupling and by correlation, which are left out, so their figures are only a rough guide.", "The shares of the highest filled and the lowest empty state are means over any states that are degenerate with them. Those within 0.3 eV can differ, since a flatter band nearby can outweigh that state.", "The rest of the states lies in shells that aren't named, such as most elements' outer s, or in no orbital, as between the atoms. Most metals' empty p shells aren't projected on, so their neighbours' counts and shares take in part of that weight.", "The empty d shell of Sr is projected on for the shares, and not for the counts.", "The d shells of Sr and Np are wide enough to take in part of the neighbours' states, so their weight in the filled states can be too high.", "The remaining notes are on the crystal's structure and ground state.", "The ground state's moments on neptunium are the spins alone, without the orbital moments that spin–orbit coupling brings. The real moments on neptunium, and their order, may be quite different, or they may vanish.", "In our tests on oxides, the gap in r²SCAN with a U missed measured ones by 0.5 eV on average, and was about as often too wide as too narrow.", "With spin–orbit coupling a gap in r²SCAN+U is usually too narrow, so it needn't be nearer the real one than the gap without.", "r²SCAN+U can choose the wrong magnetic order, or give one to a crystal that really has none."], "caution": "The crystal's structure or ground state is in some doubt; see the notes after the results.", "structure": {"cell": {"a": 5.766, "b": 5.796, "c": 9.971, "beta": 125.23}, "sites": [["Sr", "4e", 0.2422, 0.0333, 0.7489], ["Co", "2a", 0, 0, 0], ["Np", "2d", 0.5, 0, 0.5], ["O", "4e", 0.1823, 0.2135, 0.4648], ["O", "4e", 0.2491, 0.7176, 0.4614], ["O", "4e", 0.3222, 0.017, 0.2518]], "relaxed_in": "r²SCAN+U (U = 2.3 eV on Co and 1 eV on Np)", "starting_structure": "a calculated one from the Alexandria database"}, "values": {"filled_shells": {"Co 3d": {"electrons_per_atom": 7.1, "centre_eV": -2.54, "lower_mark_eV": -4.9, "upper_mark_eV": -0.2}, "Np 6d": {"electrons_per_atom": 1.7, "centre_eV": -3.7, "lower_mark_eV": -4.8, "upper_mark_eV": -2.5}, "Np 5f": {"electrons_per_atom": 3.6, "centre_eV": -1.83, "lower_mark_eV": -3.5, "upper_mark_eV": -0.6}, "O 2p": {"electrons_per_atom": 4.9, "centre_eV": -2.6, "lower_mark_eV": -4.4, "upper_mark_eV": -1.0}}, "shares_within_0.3_eV_of_the_valence_band_top_percent": {"Co 3d": 52, "O 2p": 35, "Np 5f": 8, "Sr 4d": 1, "the rest": 3}, "shares_within_0.3_eV_of_the_conduction_band_bottom_percent": {"Np 5f": 84, "O 2p": 11, "Sr 4d": 1, "Co 3d": 1, "the rest": 2}, "shares_of_the_highest_filled_state_percent": {"Co 3d": 67, "O 2p": 32, "Sr 4d": 1, "the rest": 1}, "shares_of_the_lowest_empty_state_percent": {"Np 5f": 78, "O 2p": 12, "the rest": 10}, "other_spins_edge_below_the_valence_band_top_eV": 0.1, "other_spins_edge_above_the_conduction_band_bottom_eV": 0.18, "top_and_bottom_have_opposite_spins": true}, "ground_state": {"method": "r²SCAN+U", "program": "dft", "energy_above_hull_meV_per_atom": 0, "magnetic_order": "ferromagnetic"}, "notes_on_the_results": {"notes": ["The remaining notes are on the crystal's structure and ground state.", "The electrons with a U may settle in several states, and this is the lowest that a search found in this cell."]}, "run_times": {"this_property": ["r²SCAN+U single point with density of states, 2 runs (20 atoms, 75 k-points, 700-point k-mesh for the density of states, spin-polarised): 2.6 to 3.5 min each on 16 vCPUs (Intel Xeon).", "Of these, the runs added for the analysis of the shells (methods run: r²SCAN+U) used 41 vCPU-minutes.", "Of these, the runs added for the analysis of the band edges (methods run: r²SCAN+U) used 55 vCPU-minutes.", "A calculation may also rest on runs that weren't added for it."]}}